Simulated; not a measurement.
{"formula": "SrCuF6", "space_group": "R-3m", "property": "electric field gradients and quadrupole couplings", "method": {"name": "r²SCAN", "program": "dft", "known_error": "In our tests on 74 crystals, none a known magnet or with a U, 83 quadrupole couplings lay typically 10% from the measured ones, but small ones can be far off, and in four salts with nearly degenerate d orbitals Fe's Mössbauer splittings were mostly 1.6 to 3 times too large."}, "notes": ["The gradients are for atoms at rest. Vzz is the tensor's principal value of largest size. A coupling is the size of eQVzz/h, for the isotope's tabulated quadrupole moment Q (Stone, IAEA, INDC(NDS)-0833, 2021).", "The gradients are those of the magnetic state, whose order, uneven filling of the orbitals or slight distortion can give a site a gradient or an asymmetry that the structure's symmetry forbids. Where it makes a site's atoms differ, the largest is given. An NQR line leaves out the hyperfine field of that order, which would split it.", "The remaining notes are on the crystal's structure and ground state.", "Without a U, r²SCAN can turn an insulating oxide or halide with moments into a metal.", "r²SCAN can give a metal moments that are too large, or that the real one lacks, and can choose the wrong order."], "caution": "Some of these results are doubtful; see the notes after them.", "structure": {"cell": {"a": 7.162, "c": 6.618}, "sites": [["Sr", "3a", 0, 0, 0], ["Cu", "3b", 0, 0, 0.5], ["F", "18h", 0.1162, 0.8838, 0.6682]], "relaxed_in": "r²SCAN", "starting_structure": "a calculated one from the Alexandria database"}, "values": {"sites": {"Sr": {"Vzz_1e21_V_per_m2": -2.07, "asymmetry": 0.1, "isotope": "87Sr", "quadrupole_coupling_size_MHz": 15.2, "highest_NQR_line_MHz": 2.54}, "Cu": {"Vzz_1e21_V_per_m2": 0.33, "asymmetry": 0.95, "Vzz_axis": "at 29° to its shortest bond (to F)", "isotope": "63Cu", "quadrupole_coupling_size_MHz": 1.78, "highest_NQR_line_MHz": 1.01}, "F": {"Vzz_1e21_V_per_m2": 22.1, "asymmetry": 0.23}}}, "ground_state": {"method": "r²SCAN", "program": "dft", "energy_above_hull_meV_per_atom": 0, "magnetic_order": "ferromagnetic", "kind_of_order_is_decided_in_this_method": false}, "notes_on_the_results": {"notes": ["By Löwdin's projections, Cu's d orbitals hold 8.72 electrons, and dxy + dx²−y² − (dxz + dyz)/2 − dz² is +0.03, with z along the axis of Vzz. These counts move charge from anions to cations, so they compare only between sites with like neighbours, and to about 0.03 electron. A positive imbalance makes Vzz more positive, but uneven p orbitals, which aren't counted, often outweigh it.", "At Sr and F, a coarser mesh of k-points may change the gradient by up to a quarter, or by 0.04 × 10²¹ V/m² where it is small.", "Where the asymmetry is near 1, Vzz's sign and axis say little.", "The remaining notes are on the crystal's structure and ground state.", "The crystal's relaxation moved far from the starting structure.", "The crystal's relaxation began in space group R-3 with 8 atoms in the primitive cell, and ended within 0.03 Å of the higher symmetry of space group R-3m.", "The magnetic order is undecided, since the lowest states are too close to rank with confidence."]}, "run_times": {"this_property": ["r²SCAN single point with electric field gradients, 2 runs (8 atoms, spin-polarised): 1.8 min (2,240 k-points) and 4.0 min (4,914 k-points) on 16 vCPUs (AMD EPYC).", "r²SCAN single point (8 atoms, 1,008 k-points, spin-polarised): 72 s on 16 vCPUs (AMD EPYC).", "Together these used 1.9 vCPU-hours."]}}